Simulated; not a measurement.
{"film": "amorphous InGaZnO₄ of low density (4.75 g/cm³)", "defect": "an oxygen vacancy", "method": "Plane-wave PAW DFT in VASP 6.6.1, with the potentials In_d, Ga_d_GW, Zn, O and H, at 450 eV, in a periodic amorphous cell of about 72 metal atoms, made self-consistent at the one k-point (¼, ¼, ¼). Each run begins with a rough one in PBEsol, which in a charged cell gives a BRMIX warning, as it starts from neutral atoms. Every run is a single point at a structure that r²SCAN relaxed in our DFT code, in a cell that a learned potential had quenched. A defect's structure is a minimum from a search about one site. It needn't be the lowest there, nor its charge the stable one. The cell has one defect for about 100 O, and a uniform background cancels any charge. Its O are matched to the perfect film's by the least movement, which also names any vacant site, and a distance from the defect is from the nearest of that site and its H. r²SCAN and LAK are meta-GGAs, and HSE06 is a screened hybrid. A quadrupole coupling, as NMR sees it, is C_Q = eQV_zz/h, where V_zz is the largest principal value in size of the electric field gradient at the nucleus, with the atoms at rest and no spin. η is that tensor's asymmetry, from 0 to 1, and near 1 the sign of C_Q means little. Q is 2.85783 for ²H, −25.58 for ¹⁷O, 772 for ¹¹⁵In, 107 for ⁷¹Ga and 122 for ⁶⁷Zn, in mb (Pyykkö, Mol. Phys. 116, 1328, 2018), the last good to 8%. The cores are frozen, so their polarisation is left out. The atoms described are any H, any hydroxyl's O, the nearest metal to any H on metal and, where electrons are trapped, the nearby metal or pair of metals whose spheres gain most s electrons in r²SCAN. Beside an H, those must also match the metals that hold the electrons in our DFT code. If that leaves no O or no metal, the most changed one is added, which is that within 4 Å whose 1s level the defect moves most, up or down. In, Ga and Zn count as bonded to O within 2.65, 2.35 and 2.5 Å, and to H within 2.45, 2.2 and 2.25, and H to O within 1.3.", "film's_making": "The film is modelled by 8 cubic, periodic and stoichiometric cells of 168 atoms, with no surface and no hydrogen of their own. A learned potential cooled each from a melt, at 10 K/ps from 1,900 to 700 K, in a swollen box that it then released, which left it less dense, with wider voids. r²SCAN relaxed the cells to zero pressure, though a cube keeps a shear stress of about 1 GPa, and aged them: it put a vacancy (neutral, and +2) or a proton at each O, or a hydride beside each metal atom, relaxed, undid that and relaxed again, and kept any form that was over 0.04 eV lower with no O–O or metal–metal bond. A wider search can still find lower ones. A sputtered or ALD film isn't made so, and its structure may differ.", "known_errors": "Against PySCF's r²SCAN with all electrons in 11 small molecules, the gradients at In, Ga and Zn were on average 10 to 12% too small with the usual potentials, and 2 to 4% with semicore ones, which free the next s and p shells. With either they were about 4% too small at O, and 3% too large at H. In four cells of amorphous InGaZnO₄, semicore potentials raised In's by 10%, Ga's by 9% and Zn's by 4%. No value here is corrected for that. In five defects' cells with the usual potentials, a cutoff of 600 eV or four k-points moved an element's in r²SCAN by under 1% on average. No larger cell was tried, and no second code has repeated a film.", "lab_check": "Against seven measured couplings of Zn, Ga and O in crystalline oxides and hydroxides, r²SCAN's median miss was 20%, which misses our bar of 15%, LAK's 20% and HSE06's 18%. r²SCAN's were 20 to 26% too small at three Ga, 43% at the one Zn, and up to 17% too large at three O. With semicore potentials, which we tried afterwards, its median miss was 18%. We found none at In or H, or in a film.", "series": "Quadrupole couplings: oxygen vacancies in amorphous InGaZnO₄ of low density (4.75 g/cm³)", "cell": {"name": "cell 8, site 99", "atoms_with_no_defect": "In24 Ga24 Zn24 O96", "side_Å": 13.98, "film's_density_g/cm³": 4.75}, "charge": "+2", "metals_about_the_vacant_site_in_the_perfect_film": "In2GaZn", "atoms_within_4_Å_of_the_defect_or_described_below,_by_their_numbers_in_this_cell,_xyz_in_Å": "the vacant site: 0.00 0.00 0.00; O 78: -1.04 1.59 0.87; Ga 42: -1.95 -0.01 0.82; O 125: -1.04 -1.65 0.87; In 16: 1.17 1.59 0.90; O 131: -0.29 -1.84 -1.91; In 6: 1.88 -1.30 -1.41; O 165: 2.69 0.25 -0.08; O 147: 0.59 2.49 -0.95; O 166: -2.82 -0.15 -0.77; Zn 50: -0.71 -0.28 -2.83; Ga 47: -1.21 -2.78 -0.55; O 144: 2.00 -2.39 0.37; O 132: 1.28 0.06 -2.90; Ga 28: -1.11 2.97 -0.37; O 84: 0.81 1.34 2.91; Zn 57: 1.44 2.01 -2.60; O 160: -2.79 -0.35 2.44; O 127: 0.13 -1.83 3.32; Zn 61: -1.69 -2.17 2.66; Ga 38: 0.45 -0.14 3.92; O 77: -1.77 1.08 -3.40", "about_this_form": ["The perfect film here is a lower form of the cell, to which the search for this defect led.", "The film doesn't go back once this defect is undone, so its changes include a lasting rearrangement."], "nuclei": [{"nucleus": "¹⁷O of atom 165", "is": "the most changed O within 4 Å", "neighbours_(and_how_many_O_each_metal_has)": "Ga at 1.96 Å (4 O), In at 2.19 Å (5 O), In at 2.21 Å (5 O), In at 2.25 Å (5 O)", "from_the_defect_Å": 2.71, "in_the_perfect_film": "Ga at 1.90 Å (4 O), In at 2.13 Å (5 O), In at 2.23 Å (6 O), In at 2.43 Å (6 O)", "moved_from_there_Å": 0.17, "in_the_perfect_film_in_r²SCAN": {"C_Q_MHz": 3.2, "η": 0.76}, "C_Q_MHz": {"r²SCAN": 1.59, "LAK": 1.43, "HSE06": 1.72}, "η": {"r²SCAN": 0.56, "LAK": 0.53, "HSE06": 0.65}}, {"nucleus": "⁶⁷Zn of atom 50", "is": "the most changed metal within 4 Å", "neighbours": "O at 1.81, 1.86 and 2.03 Å; nearest metal In at 3.13 Å", "from_the_defect_Å": 2.93, "in_the_perfect_film": "O at 1.89, 1.96, 2.18, 2.25 and 2.26 Å; nearest metal In at 2.85 Å", "moved_from_there_Å": 0.84, "in_the_perfect_film_in_r²SCAN": {"C_Q_MHz": -31.1, "η": 0.44}, "C_Q_MHz": {"r²SCAN": 48.1, "LAK": 48.6, "HSE06": -49.9}, "η": {"r²SCAN": 0.96, "LAK": 0.93, "HSE06": 0.97}}], "other_atoms_within_4_Å": {"columns": "the atom (and its neighbours), its distance from the defect in Å, C_Q in MHz in the perfect film in r²SCAN, the same here in r²SCAN, LAK and HSE06, and η here in r²SCAN", "rows": ["O 78 (InGa2) 2.09 -4.89 5.11 4.76 5.27 0.80", "Ga 42 (4 O) 2.12 14.2 17.7 17.6 18.2 0.35", "O 125 (Ga2Zn, was InGaZn) 2.14 5.53 4.61 4.37 4.75 0.77", "In 16 (5 O, was 6 O) 2.17 250 385 376 406 0.31", "O 131 (InGaZn2) 2.67 -2.44 1.95 1.72 2.06 0.47", "In 6 (5 O, was 6 O) 2.68 214 340 335 359 0.41", "O 147 (InGaZn) 2.73 4.84 5.20 4.79 5.42 0.15", "O 166 (In2Ga, was In2GaZn) 2.93 3.16 4.19 3.86 4.41 0.53", "Ga 47 (4 O) 3.08 17.2 22.7 22.6 23.6 0.27", "O 144 (In3) 3.14 5.76 5.58 5.11 5.86 0.87", "O 132 (In2Zn2) 3.17 2.71 -2.10 -1.94 -2.28 0.49", "Ga 28 (4 O) 3.19 21.0 24.4 24.2 25.2 0.71", "O 84 (InGaZn) 3.31 6.27 6.89 6.49 7.07 0.21", "Zn 57 (4 O) 3.59 -20.4 -17.5 -17.8 -18.2 0.87", "O 160 (InGa2Zn, was Ga2Zn) 3.72 5.18 -3.65 -3.36 -3.81 0.66", "O 127 (Ga2Zn) 3.80 5.06 5.41 5.06 5.56 0.87", "Zn 61 (4 O) 3.82 23.4 29.9 30.3 -30.7 0.95", "Ga 38 (4 O) 3.95 -20.0 -18.2 -18.2 -19.0 0.43", "O 77 (In2Zn) 3.98 4.87 5.09 4.62 5.33 0.33"]}, "run_times": ["r²SCAN ground state, with core levels and field gradients, in VASP, 2 runs (167 to 168 atoms): 632 to 1,018 s each on 16 vCPUs (AMD EPYC, Intel Xeon).", "LAK ground state, with core levels and field gradients, in VASP (167 atoms): 1,240 s on 16 vCPUs (AMD EPYC).", "HSE06 ground state, with core levels and field gradients, in VASP (167 atoms): 4,499 s on 16 vCPUs (AMD EPYC)."]}